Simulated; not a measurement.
{"formula": "CaNpP2", "space_group": "R-3m", "property": "orbital make-up of the electronic states", "method": {"name": "r²SCAN, with Löwdin's projections of the states", "program": "our DFT code", "known_error": "In our tests on 61 crystals, our DFT code and VASP agreed within 0.05 eV on a centre and 1 point on a share nine times in ten, but another choice of orbitals often changes a share by 10 to 60% of itself, and typically moves a centre by 0.1 eV, or by 0.3 for an early metal's d and 0.7 for a metal's p."}, "notes": ["Our DFT code projects the states on free atoms' orbitals, made orthogonal by Löwdin's method, and our own script averages over energy, so counts and shares are approximate.", "A shell's centre is the mean energy of the middle 80% of its filled states, over all its element's atoms, and its marks are the means around their 10% and 90% points. Its count includes its share of the bonds, so a formally empty shell has one too.", "Energies are from the Fermi level, and states are counted down to −12 eV, or −17 for Np 6d and P 3p. A shell may have gaps between its marks, so its centre is a mean and needn't be a level. Weight in a distant band can pull a mark far out, and the centre too.", "In reality the 5f states of Np are much changed by spin–orbit coupling and by correlation, which are left out, so their figures are only a rough guide.", "Densities of states are of both spins, and are converged to about 5%, except beside narrow peaks and in dips. Those at the Fermi level are averaged over about 0.1 eV, so beside a steep edge they take in its tail.", "The rest of the states lies in shells that aren't named, such as most elements' outer s, or in no orbital, as between the atoms. Most metals' empty p shells aren't projected on, so their neighbours' counts and shares take in part of that weight.", "The empty d shell of Ca is projected on for the shares, and not for the counts.", "The d shells of Ca and Np are wide enough to take in part of the neighbours' states, so their weight in the filled states and at the Fermi level can be too high.", "The remaining notes are on the crystal's structure and ground state.", "A partly filled 5f shell has several states in r²SCAN, and a calculation can end in one that is up to 0.1 eV per atom above the lowest, with another gap and another ranking of the magnetic orders. In our tests, r²SCAN's volumes for metals with moments on uranium, plutonium or americium ran from 6% too small to 15% too large.", "The ground state's moments on neptunium are the spins alone, without the orbital moments that spin–orbit coupling brings. The real moments on neptunium, and their order, may be quite different, and in many such metals they vanish.", "DFT can miss strong correlation in the 5f bands of neptunium, so the real states at the Fermi level may be quite different.", "r²SCAN can give a metal moments that are too large, or that the real one lacks, and can choose the wrong order."], "caution": "The crystal's structure or ground state is in some doubt; see the notes after the results.", "structure": {"cell": {"a": 4.067, "c": 20.133}, "sites": [["Ca", "3a", 0, 0, 0], ["Np", "3b", 0, 0, 0.5], ["P", "6c", 0, 0, 0.2431]], "relaxed_in": "r²SCAN", "starting_structure": "a calculated one from the Alexandria database"}, "values": {"filled_shells": {"Np 6d": {"electrons_per_atom": 2.5, "centre_eV": null, "lower_mark_eV": null, "upper_mark_eV": -1.1}, "Np 5f": {"electrons_per_atom": 4.0, "centre_eV": -0.66, "lower_mark_eV": -1.6, "upper_mark_eV": -0.2}, "P 3p": {"electrons_per_atom": 4.0, "centre_eV": -1.7, "lower_mark_eV": -3.0, "upper_mark_eV": -0.7}}, "states_at_the_fermi_level_per_eV_per_atom": 0.3, "mean_states_per_eV_per_atom_in_ranges_from_the_fermi_level": {"−1.5 to 0 eV": 1.27, "−0.3 to 0 eV": 0.7, "0 to 0.3 eV": 0.26, "0 to 1.5 eV": 0.53}, "shares_at_the_fermi_level_percent": {"Np 5f": 65, "P 3p": 14, "Np 6d": 12, "Ca 3d": 6, "the rest": 3}, "states_at_the_fermi_level_per_eV_per_atom_of_its_element": {"Ca 3d": 0.072, "Np 6d": 0.15, "Np 5f": 0.78, "P 3p": 0.083}}, "ground_state": {"method": "r²SCAN", "program": "our DFT code", "energy_above_hull_meV_per_atom": 7, "magnetic_order": "antiferromagnetic", "kind_of_order_is_decided_in_this_method": false}, "notes_on_the_results": {"notes": ["Part of Np 6d lies far down, among the s bands, which pull its lower mark down to −9.2 eV, and can pull its centre too, which comes out at −3.09 eV, so neither is given as a value.", "Within 1.5 eV of the Fermi level the density of states, per eV and atom and averaged over about 0.1 eV, is highest (2.35) at +1.40 eV. Within 1.5 eV of the Fermi level it is lowest (0.20) at +0.95 eV.", "The remaining notes are on the crystal's structure and ground state.", "The magnetic order is undecided, since the lowest states are too close to rank with confidence.", "Spin–orbit coupling takes the ground state's density of states at the Fermi level from 0.30 to 0.53 per eV per atom. So large a change may come from a sharp peak, and is then unreliable."]}, "run_times": {"this_property": ["Our DFT code, r²SCAN single point with density of states, 2 runs (8 atoms, 10×10×10 k-mesh, 19×19×19 k-mesh for the density of states, spin-polarised): 34 to 93 s each on 16 vCPUs.", "Of these, the runs added for the analysis of the shells (methods run: r²SCAN) used 25 vCPU-minutes.", "Of these, the runs added for the analysis of the Fermi level (methods run: r²SCAN) used 9.1 vCPU-minutes.", "A calculation may also rest on runs that weren't added for it."]}}